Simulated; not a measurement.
{"formula": "TlAgTeF6", "space_group": "P3", "property": "spin–orbit splittings at the band edges", "method": {"name": "r²SCAN with spin–orbit coupling", "program": "dft", "known_error": "In our tests on 11 semiconductors with no atom heavier than tellurium, r²SCAN's split-off energies were typically 5% under the measured ones (in Carrier and Wei, arXiv:cond-mat/0403409), while its gaps are usually too narrow, and its spin splittings have had only one test against measurement (Sakano et al., arXiv:1205.3005)."}, "notes": ["The bands, and so the gap, were made self-consistent with spin–orbit coupling, with no atom moved.", "Coordinates of k are in the reciprocal axes of the conventional cell.", "The remaining notes are on the crystal's structure and ground state.", "r²SCAN puts Cu's and Ag's filled d levels too high, so such a compound's gap is typically 1 to 2 eV too narrow, and can close.", "With spin–orbit coupling a gap in r²SCAN is usually too narrow, so it needn't be nearer the real one than the gap without."], "structure": {"cell": {"a": 6.425, "c": 4.305}, "sites": [["Tl", "1a", 0, 0, 0], ["Ag", "1b", "1/3", "2/3", 0.468], ["Te", "1c", "2/3", "1/3", 0.4325], ["F", "3d", 0.3177, 0.0178, 0.5484], ["F", "3d", 0.4606, 0.3736, 0.1364]], "relaxed_in": "r²SCAN", "starting_structure": "a calculated one from the Alexandria database"}, "values": {"r²SCAN_gap_without_the_coupling_eV": 3.7, "r²SCAN_gap_with_the_coupling_eV": 3.53, "valence_top_at": "H", "conduction_bottom_at": "near k = (0.33, 0.33, 0.02)", "valence_spin_splitting_meV": 150, "conduction_spin_splitting_meV": 26}, "ground_state": {"method": "r²SCAN", "program": "dft", "energy_above_hull_meV_per_atom": 57, "magnetic_order": "none"}, "notes_on_the_results": {"notes": ["Without the coupling, neither edge is a threefold level that lies clear of the other bands, so no split-off energy is given.", "Spins at the valence edge: the band's two branches lie 153 meV apart, with their spins along [0 0 1]. The edge is a valley away from the k-points at which time reversal makes them meet, so it has no linear coefficient. Of such points the band comes nearest to the edge at L, 30 meV lower, near which its branches part by 2αk, with α of 0.26 eV Å roughly along [1 1 0] and next to nothing across it.", "Spins at the conduction edge: the band's two branches lie 26 meV apart, with their spins along [0 0 1]. The edge is a valley away from the k-points at which time reversal makes them meet, so it has no linear coefficient. Of such points the band comes nearest to the edge at M, 156 meV higher, near which its branches part by 2αk, with α of 0.25 eV Å roughly along [0 2 1], 0.18 roughly along [2 1 1], and 0.07 at right angles to both.", "The remaining notes are on the crystal's structure and ground state.", "The crystal's relaxation began in space group P1 with 9 atoms in the primitive cell, and ended within 0.03 Å of the higher symmetry of space group P3."]}, "run_times": {"this_property": ["r²SCAN+SOC single point with band energies (9 atoms, 72 k-points, with a search for the band edges over many further k-points): 14 s on 16 vCPUs (AMD EPYC)."]}}